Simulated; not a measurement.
{"formula": "La6Zn5Si", "space_group": "Cmmm", "property": "plasma frequency and Fermi velocity", "method": {"name": "r²SCAN", "program": "The DFT code and BoltzTraP2 26.3.1", "known_error": "In our tests on 28 metals, its plasma frequencies missed the measured ones by 13% in the median and were mostly too high, most of all in the magnets Fe and FeSn, at 1.7 and 2.6 times the measured."}, "notes": ["BoltzTraP2 interpolated the bands from 5484 irreducible k-points. The sums over the Fermi surface are at 300 K, without spin–orbit coupling. The plasma frequency is Drude's, unscreened. All electrons are taken to have one mean free path λ, which isn't calculated. Correlations that make electrons heavier are left out."], "structure": {"cell": {"a": 5.283, "b": 15.947, "c": 7.498}, "sites": [["La", "4k", 0, 0, 0.2631], ["La", "8n", 0, 0.3379, 0.2522], ["Zn", "2b", 0.5, 0, 0], ["Zn", "4i", 0, 0.1683, 0], ["Zn", "4j", 0, 0.1786, 0.5], ["Si", "2c", 0.5, 0, 0.5]], "relaxed_in": "r²SCAN", "starting_structure": "a calculated one from the Alexandria database"}, "values": {"plasma_frequency_eV": 2.54, "rms_fermi_velocity_1e5_m_per_s": 2.86, "resistivity_times_mean_free_path_1e-16_ohm_m2": 24.6, "lowest_plasma_frequency_eV": 2.23, "highest_plasma_frequency_eV": 2.76, "resistivity_times_mean_free_path_along_best_axis_1e-16_ohm_m2": 22.1, "resistivity_times_mean_free_path_along_worst_axis_1e-16_ohm_m2": 31.7}, "ground_state": {"method": "r²SCAN", "program": "dft", "energy_above_hull_meV_per_atom": 30, "magnetic_order": "none"}, "notes_on_the_results": {"notes": ["The plasma frequency is 2.76 eV along c, 2.60 along a and 2.23 along b, with a root mean square of 2.54. On their own k-mesh, these sums have 0.79 states per eV and atom at the Fermi level.", "The resistivity times λ is 22.1 × 10⁻¹⁶ Ω m² along c, 22.3 along a and 31.7 along b, with a harmonic mean of 24.6."]}, "run_times": {"this_property": ["r²SCAN single point with band energies, 14 runs (12 atoms, 144 k-points): from 15 s (bands at 50 k-points) to 1.7 min (bands at 1,828 k-points) on 16 vCPUs (AMD EPYC), summing to 11 min.", "BoltzTraP2, band interpolation and Boltzmann transport, 5 runs (12 atoms): from 4 s (7 bands, 50 irreducible k-points) to 31 s (8 bands, 2,049 irreducible k-points) on 4 vCPUs (AMD EPYC), summing to 49 s.", "BoltzTraP2, band interpolation and Boltzmann transport (12 atoms, 8 bands, 5,484 irreducible k-points): 2.3 min on 32 vCPUs (AMD EPYC).", "Together these used 4.1 vCPU-hours."]}}